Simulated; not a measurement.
{"formula": "Cu2MgSiS4", "space_group": "Pmn2_1", "property": "the band gap in LAK, TASK, mTASK or HLE17, semilocal stand-ins for a hybrid", "method": {"name": "a meta-GGA made for gaps, starting from the crystal as relaxed in r²SCAN", "program": "VASP 6.6.1", "settings": {"functional": "HLE17"}, "run_in": "HLE17", "in_general": "Each meta-GGA is self-consistent on the ground state's structure and magnetic order, without spin–orbit coupling. Against measured gaps, our mean signed errors for s–p semiconductors and for insulators over 4.5 eV were: TASK +0.1 and −0.5 eV, mTASK +0.4 and +0.5, LAK −0.2 and −2.4, HLE17 −0.3 and −1.7, and r²SCAN −0.6 and −2.5. All were low for oxides with empty d shells, and TASK averaged −0.7 in oxides and fluorides. VASP gives the levels, and our own scripts find the band edges. Any check in GPAW calls Libxc through a wrapper of our own for LAK and HLE17, and makes some of its PAW files afresh.", "caveats": ["HLE17's authors scaled its exchange and correlation empirically, partly to match semiconductors' measured band gaps, and this crystal may have been among those used."]}, "values": {"band_gap_in_HLE17_in_eV": 2.53, "excess_of_the_least_direct_gap_over_the_band_gap_in_HLE17_in_eV": 0}, "structure": {"cell": {"a": 7.543, "b": 6.406, "c": 6.17}, "sites": [["Cu", "4b", 0.2479, 0.1766, 0], ["Mg", "2a", 0, 0.3439, 0.4897], ["Si", "2a", 0, 0.678, 0.9919], ["S", "2a", 0, 0.3587, 0.889], ["S", "2a", 0, 0.6953, 0.3389], ["S", "4b", 0.2284, 0.8379, 0.8691]], "relaxed_in": "r²SCAN", "starting_structure": "a measured one from the Crystallography Open Database"}, "notes_on_the_results": {"notes": ["Band gap in HLE17, by VASP, on the structure that r²SCAN gave: 2.53 eV, direct, at Γ.", "Band gap in r²SCAN itself, by our DFT code in the ground state: 2.22 eV, direct, at Γ."]}, "run_times": {"this_calculation": ["VASP, HLE17 ground state and band-edge search (16 atoms, 36 k-points): 10 min on 16 vCPUs (AMD EPYC)."]}}